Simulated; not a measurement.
{"property": "migration barrier of a dopant or an impurity", "host": "SnO2", "host_structure": "rutile", "guest": "Fe", "defect": "interstitial Fe", "charge": 3, "unpaired_electrons": 5, "choice_of_charge": "A rough first look in r²SCAN tried the charges +3, +2, +1 and 0, and set aside +1 and 0, for which it had no lowest form that held its carriers. This one was taken as the lowest of the rest over part of the gap. It needn't be the stable one at a given Fermi level.", "definition": "The highest point of the lowest path that was found on which the guest can travel without end in at least one direction, counted from the defect's lowest form (a form is a relaxed local minimum), at a fixed charge and spin. As for diffusion in equilibrium, the path needn't pass through that form, though a guest that starts there has to get out of it first. The guest may take a host atom's site while that atom stays beside it (within 3.3 Å for the lowest form, unless the path has a lower one, and about 4.7 Å on the way, or 0.3 Å more in the larger cell). It leaves out the energy to form the defect, and any trapping at others.", "method": "Plane-wave PAW DFT in our DFT code, on the host's r²SCAN lattice, with the supercell fixed and all atoms free. Forms were relaxed from many starts and joined by climbing-image elastic bands, in r²SCAN at 420 eV, in 72 sites with one mean-value k-point. The search then went on from its low forms and hops in 270 sites with one mean-value k-point. In all it took 144 relaxations and 86 bands in r²SCAN. r²SCAN's barrier is from single points on the deciding structures, at 520 eV with 2×2×2 k-points. HSE06's adds to each of those the change from r²SCAN to HSE06 in the 72-site cell, where both relaxed the forms and the bands. HSE06 had no search of its own. The number of unpaired electrons was held, and a path on which it changes could be lower. A charged cell has a uniform background, and no correction, which would nearly cancel in a barrier. There is no zero-point, thermal, spin–orbit or added dispersion term.", "known_errors": "Against measured barriers of interstitials, r²SCAN missed 13 in covalent semiconductors, mostly silicon, by 0.11 eV on average (at worst 0.75 too low); 5 of H, Li and He in TiO₂, SnO₂ and In₂O₃ by 0.42 eV on average (at worst 1.15 too low); and 10 loosely measured ones, most in nitrides, by 0.43 eV on average (at worst 1.15 too low). HSE06 did about as well. None was of a halogen or in HfO₂, ZrO₂ or Al₂O₃, and a measured barrier can include trapping or be along a harder direction. The search can miss a lower form or path. A second one, with other random starts and twice the effort, moved 3 of 97 barriers by over 0.1 eV. VASP, on the same structures, came within 0.02 eV of 18 r²SCAN barriers of closed-shell defects in hosts with a gap, on average, and 0.11 at worst.", "migration_barrier_eV": {"r2SCAN": 0.21, "HSE06": 0.24}, "r2SCAN_barrier_is_for_travel": "along [0 0 1]", "directions": {"about": "These are r²SCAN's as relaxed, and those by extent count from form A. Directions and planes are in the conventional cell, and stand for their equivalents, which together may span more dimensions than one path does. All but the lowest had a lighter search, and so are upper bounds.", "r2SCAN_barriers_by_extent_of_travel_eV": {"along [0 0 1]": 0.22, "in all three dimensions": 1.79}}, "path": {"about": "Structures and energies here are r²SCAN's as relaxed, before the final single points, and energies count from form A. A letter stands for all of a form's copies by symmetry, and a hop may be taken either way. Up to five of the lowest forms are listed, with those on the path. Other atoms than those named may lie well off their sites.", "forms": {"A": {"r2SCAN_energy_eV": 0.0, "is": "Fe between the sites. Nearest to the guest are 2 O at 1.88 Å and 4 O at 2.09 Å."}}, "hops": [{"hop": 1, "between": ["A", "A"], "largest_moves": "Fe by 1.6 Å", "r2SCAN_energies_along_it_eV": [0.0, 0.11, 0.22, 0.11, 0.0], "is_the_highest": true}], "a_sequence_of_hops_that_repeats": [1], "at_the_highest_saddle": "Nearest to the guest are 4 O at 1.88 Å."}, "other_spins_with_energies_over_this_lowest_form": [{"unpaired_electrons": 3, "lowest_form_eV": {"r2SCAN_in_the_smaller_cell": 0.23}, "top_of_its_path_eV": {"r2SCAN_in_the_smaller_cell": 1.0}}, {"unpaired_electrons": 1, "lowest_form_eV": {"r2SCAN_in_the_smaller_cell": 0.24}, "top_of_its_path_eV": {"r2SCAN_in_the_smaller_cell": 1.52}}], "r2SCAN_as_relaxed_by_sites_in_the_supercell_eV": {"72": 0.24, "270": 0.22, "72, for the larger cell's form and saddle": 0.23}, "structures": {"about": "The cells are the host's r²SCAN ones. The atoms are those within 4.5 Å of the guest, in Å from it, as r²SCAN relaxed them. The saddle needn't lie beside the lowest form.", "space_group": "P4_2/mnm (136)", "conventional_cell_ang": [[4.76, 0.0, 0.0], [0.0, 4.76, 0.0], [0.0, 0.0, 3.2]], "supercell_ang": [[14.28, 0.0, 0.0], [0.0, 14.28, 0.0], [0.0, 0.0, 16.002]], "lowest_form": ["Fe 0.00 0.00 0.00", "O 1.04 1.57 0.00", "O -1.04 -1.57 0.00", "O 1.31 -0.80 -1.42", "O -1.31 0.80 -1.42", "O 1.31 -0.80 1.42", "O -1.31 0.80 1.42", "Sn 2.73 0.06 0.00", "Sn -2.73 -0.06 0.00", "Sn -0.01 2.54 -1.64", "Sn 0.01 -2.54 -1.64", "Sn -0.01 2.53 1.64", "Sn 0.01 -2.53 1.64", "O -0.93 3.31 0.00", "O 0.93 -3.31 0.00", "O 0.90 1.47 -3.16", "O -0.90 -1.47 -3.16", "O -0.90 -1.47 3.16", "O 0.90 1.47 3.16", "O 3.34 0.94 -1.66", "O -3.34 -0.94 -1.66", "O 3.34 0.94 1.66", "O -3.34 -0.94 1.66", "Sn -2.35 -0.01 -3.21", "Sn 2.35 0.01 -3.21", "Sn 2.35 0.01 3.21", "Sn -2.35 -0.01 3.21", "O 3.88 -1.52 0.00", "O -3.89 1.52 0.00", "O 1.47 3.89 -1.60", "O -1.47 -3.89 -1.60", "O 1.47 3.89 1.60", "O -1.47 -3.89 1.60"], "highest_saddle": ["Fe 0.00 0.00 0.00", "O -1.45 0.94 -0.74", "O 1.45 -0.94 -0.74", "O 0.94 1.45 0.74", "O -0.94 -1.45 0.74", "Sn 0.02 -2.68 -0.86", "Sn 2.68 0.02 0.86", "Sn -2.68 -0.02 0.86", "Sn -0.02 2.68 -0.86", "O 1.44 -0.86 2.29", "O -1.44 0.86 2.29", "O 0.86 1.44 -2.29", "O -0.86 -1.44 -2.29", "Sn 2.42 0.03 -2.43", "Sn -0.03 2.42 2.43", "Sn 0.03 -2.42 2.43", "Sn -2.42 -0.03 -2.43", "O 0.93 -3.32 0.81", "O 3.32 0.93 -0.81", "O -0.93 3.32 0.81", "O -3.32 -0.93 -0.81", "O 3.33 0.97 2.47", "O 0.97 -3.33 -2.47", "O -0.97 3.33 -2.47", "O -3.33 -0.97 2.47", "O 3.91 -1.51 0.80", "O -1.51 -3.91 -0.80", "O 1.51 3.91 -0.80", "O -3.91 1.51 0.80", "O 1.44 -0.89 -3.97", "O 0.89 1.44 3.97", "O -1.44 0.89 -3.97", "O -0.89 -1.44 3.97"]}, "warnings_in_any_run_including_those_set_aside": {"cutoff_below_recommended": "The cutoff of 420 eV is below the recommended 500 eV.", "changed_orbitals": "An atom's p, d or f electrons moved to other orbitals or atoms between two SCF runs.", "changed_spin": "The magnetic moment of an atom or the cell changed by 0.5 Bohr magnetons between two SCF runs.", "neb_end_point": "The last end point is at least 0.797 eV higher than another geometry on the same side of the energy maximum, so the barrier from this end point is underestimated.", "neb_electronic_states": "The barrier may be based on energies from two different electronic states.", "lost_moment": "An atom or the cell lost its initial magnetic moment.", "band_order_not_read": "Two electronic states cross at the path's highest point."}, "run_times": ["a first look at one charge, with several r²SCAN relaxations side by side, in our DFT code (73 atoms): 420 s on 16 vCPUs (AMD EPYC).", "a stretch of the search, which is many r²SCAN relaxations and elastic bands, in our DFT code, 5 runs (73 atoms): 355 to 7,236 s each on 16 vCPUs (AMD EPYC).", "r²SCAN single point, in our DFT code, 10 runs (73 atoms): 17 to 29 s each on 16 vCPUs (AMD EPYC).", "a stretch of the search, which is many r²SCAN relaxations and elastic bands, in our DFT code, 2 runs (73 to 271 atoms): 3,617 to 4,192 s each on 32 vCPUs (AMD EPYC).", "r²SCAN single point, at the higher cutoff and on the finer mesh, in our DFT code, 2 runs (271 atoms): 895 to 900 s each on 16 vCPUs (AMD EPYC).", "relaxations in r²SCAN and then in HSE06, in our DFT code (73 atoms): 143 s on 16 vCPUs (AMD EPYC).", "elastic bands in r²SCAN and then in HSE06, with their ends' relaxations, in our DFT code (73 atoms): 542 s on 16 vCPUs (AMD EPYC).", "HSE06 single point, in our DFT code (73 atoms): 93 s on 16 vCPUs (AMD EPYC)."]}